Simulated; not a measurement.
{"fragment": "CH3C(C)O", "formula": "C3H3O", "face": "Mo(321)", "about": "Part of a network of reactions for the thermal atomic layer deposition of Mo on itself. The slab was cut from the crystal at rev-vdW-DF2's lattice (a = 3.149 Å), and is 8.2 Å thick, with its lowest 45% of atoms held. It has narrow (110) terraces, between close-packed steps. In rev-vdW-DF2's tests of this slab with Cl, CO and an adatom, a finer k-mesh than the energies' moved an energy of adsorption by up to 0.02 eV (0.9%), a wider cell (where the site was the same) by 0.010 eV (0.5%), and more held layers by 0.007 eV (0.4%), where the percentages are of those energies' mean size.", "method": "Plane-wave PAW DFT. rev-vdW-DF2 made the structures and vibrations, from starts that learned potentials proposed, and r²SCAN+rVV10, optB88-vdW and RPBE are single points on those structures. optB88-vdW is close kin to rev-vdW-DF2, so their agreement shows little, and RPBE has no dispersion, so it binds large fragments too weakly. A star marks what is adsorbed. Each fragment is alone in its cell on a clean face, where a film that grows is crowded and rough. Energies are electronic, with no zero-point energy unless they say so. The slab is Mo66, with its lowest 30 atoms held, in a cell of 1.11 nm² by 25 Å, with a dipole correction. Its k-mesh is 2×2 shifted for structures and 3×3 for energies, which are extrapolated from a Gaussian smearing of 0.2 eV. Each energy had a search for lower electronic states. rev-vdW-DF2's also tested for a magnet, and the other methods have spin only where it found one. Free molecules and solids were relaxed in rev-vdW-DF2 too, in cells and meshes of their own, and each method has one cutoff for them and the slab. Atoms count as bonded within 1.22 times the sum of their covalent radii plus 0.1 Å, and hollows of different stacking aren't told apart. Wavenumbers are with the slab held still, so by the reduced mass the stretch of a bond to one of its atoms is too low, by up to about half where that atom is much the lighter.", "search": "The learned potential PET-MAD relaxed 112 starts, which were made by docking it at random sites. It then tried 64 changes to the lowest. Another learned potential relaxed 144 more starts. DFT relaxed 3 of the proposed structures.", "known_errors": ["Against 9 binding energies of H, O and small molecules on Ru, Rh and Ir, derived from measurements, the mean absolute error was 0.33 eV (29% of the mean size) in rev-vdW-DF2, 0.49 (43%) in r²SCAN+rVV10, 0.33 (29%) in optB88-vdW and 0.29 (25%) in RPBE. In rev-vdW-DF2, all of them were too strong. RPBE's error is mostly that of NH₃ and two alkanes, which it binds too weakly or not at all. In rev-vdW-DF2, 7 differences between them of over 0.2 eV (0.61 on average) were 25% off, and 100% had the right sign. So rev-vdW-DF2 missed our pass mark (0.2 eV and 25%, with differences under 50% off and 85% right in sign). Trends between faces are barely tested. No measured case had a halogen, a precursor or a large ligand, or was on Mo or a compound.", "A random 75 early fragments were searched again, about three times as hard and from another seed. In rev-vdW-DF2 that found a state over 0.1 eV lower (3% of a mean formation energy) in 6 of them, by at most 0.8 eV. The larger ones among them had had about 50 to 65 starts on PET-MAD, where later ones have 112."], "first_starts_that_became_something_else_on_PET-MAD": {"cyclo[C(CH3)CO]*": 1, "CH3CCO*": 1}, "formation_energy_eV": {"reaction": "3 CH4(g) + H2O(g) → CH3C(C)O* + 5.5 H2(g)", "rev-vdW-DF2": 1.07, "r²SCAN+rVV10": 1.28, "optB88-vdW": 1.08, "RPBE": 2.38, "range": "1.31 eV, 90% of their mean size (0.21 eV without RPBE)", "signs": "agree"}, "in_rev-vdW-DF2": {"bonded": "C to 4 Mo; C to 1 Mo; O to 2 Mo", "bonds_to_the_slab_Å": {"C1–Mo(s)": [2.13, 2.15, 2.35, 2.41], "C2–Mo(s)": [2.23], "O7–Mo(s)": [2.08, 2.24]}, "own_bonds_Å": {"C1–C2": 1.43, "C2–C3": 1.49, "C3–H4": 1.1, "C3–H5": 1.1, "C3–H6": 1.1, "C2–O7": 1.39}, "bader_charge_e": -1.47, "bader_charges_e": {"C1": -0.85, "C2": 0.36, "C3": 0.04, "H4": 0.02, "H5": 0.03, "H6": 0.02, "O7": -1.09}, "work_function_eV": {"clean": 4.45, "with_it": 4.3}, "d_band_centre_of_the_bonded_atoms_when_clean_eV": -0.19, "largest_move_of_a_slab_atom_Å": 0.16, "wavenumbers_cm-1": "111 164 194 211 239 309 325 467 522 585 823 963 994 1108 1299 1350 1414 1424 2918 2985 3028", "poses_and_their_eV_above_it_on_the_structures_mesh": [["C to 4 Mo; C to 1 Mo; O to 2 Mo", 0.0], ["C to 4 Mo; C to 2 Mo; O to 2 Mo", 0.08]], "structure_Å": "C1 0.00 0.00 0.19; C2 -0.47 -0.50 1.44; C3 0.32 -0.64 2.70; H4 0.25 0.30 3.28; H5 1.38 -0.81 2.46; H6 -0.06 -1.45 3.33; O7 -1.84 -0.65 1.57; Mo(s) 0.87 -1.43 -1.46; Mo(s) -1.23 0.46 -1.49; Mo(s) 1.71 0.99 -0.68; Mo(s) -1.12 -2.12 0.05; Mo(s) -3.29 -0.28 0.12"}, "run_times": ["a search for a fragment's poses with the learned potential PET-MAD (73 atoms): 438 s on 16 vCPUs (AMD EPYC).", "relaxations with a learned potential, and not DFT (73 atoms): 8 s on one shared H100.", "rev-vdW-DF2 relaxation of a slab, 4 runs (66 to 73 atoms): 29 to 238 s each on 16 vCPUs (AMD EPYC, Intel Xeon).", "rev-vdW-DF2 single point on a slab, with a search for lower electronic states, 4 runs (66 to 73 atoms): 16 to 538 s each on 16 vCPUs (AMD EPYC, Intel Xeon).", "r²SCAN+rVV10 single point on a slab, with a search for lower electronic states, 2 runs (66 to 73 atoms): 117 to 168 s each on 16 vCPUs (AMD EPYC).", "optB88-vdW single point on a slab, with a search for lower electronic states, 2 runs (66 to 73 atoms): 36 to 89 s each on 16 vCPUs (AMD EPYC).", "RPBE single point on a slab, with a search for lower electronic states, 2 runs (66 to 73 atoms): 34 to 57 s each on 16 vCPUs (AMD EPYC).", "rev-vdW-DF2 force constants of an adsorbate by finite differences in the DFT code, 2 runs (73 atoms): 435 to 961 s each on 16 vCPUs (AMD EPYC, Intel Xeon)."]}